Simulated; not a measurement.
{"formula": "MgIr2O6", "space_group": "P4_2/mnm", "property": "magnetic ground state among collinear orders", "method": {"name": "r²SCAN", "program": "The DFT code, and the DFT code for spin–orbit coupling, in r²SCAN's locally collinear form", "known_error": "On oxides and halides that come out as metals without a U in our tests, it told rightly whether a magnet has a net moment or is an antiferromagnet in 25 of 44, and gave moments to 32 of 38 that have no magnetic order. Its competing phases and elements may have used one too. Put on one zero, their energies agreed within 0.13 meV per atom in nine of ten, but about one magnetic run in fifty ended in another state."}, "notes": ["The moments are spins alone, and a site's is that within a sphere whose radius is about 0.4 of its atom's shortest bond. That holds only a third to three quarters of a 4d or 5d ion's spin.", "The values with spin–orbit coupling rest on a further run, with no atom moved and the spins started along c. All the others leave it out.", "Without a U, r²SCAN can turn an insulating oxide or halide with moments into a metal.", "The magnetic orders were compared without spin–orbit coupling, which is strong on Ir, and can change which is lowest.", "r²SCAN can give a metal moments that are too large, or that the real one lacks, and can choose the wrong order."], "caution": "Some of these results are doubtful; see the notes after them.", "structure": {"cell": {"a": 4.519, "c": 9.289}, "sites": [["Mg", "2a", 0, 0, 0], ["Ir", "4e", 0, 0, 0.3318], ["O", "4f", 0.3137, 0.3137, 0], ["O", "8j", 0.3008, 0.3008, 0.3306]], "relaxed_in": "r²SCAN", "starting_structure": "a guess, made by putting other elements into another crystal's structure, and relaxing or resizing it with learned potentials"}, "values": {"magnetic_order": "antiferromagnetic", "kind_of_order_is_decided_in_this_method": true, "net_moment_μB_per_formula_unit": 0.0, "site_moments_μB": {"Ir": [0.38, -0.38]}, "with_spin_orbit": {"sizes_of_spin_moments_μB": {"Ir": 0.2}}, "without_it_on_the_same_k_points": {"sizes_of_spin_moments_μB": {"Ir": 0.4}}, "list_of_orders": [{"order": "the ground state's order (spins opposed in all of the Ir–Ir pairs at 3.13 Å and all at 3.54 Å)", "energy_meV_per_magnetic_atom": -10.7}, {"order": "no moments", "energy_meV_per_magnetic_atom": 0}]}, "ground_state": {"method": "r²SCAN", "program": "The DFT code, and the DFT code for spin–orbit coupling, in r²SCAN's locally collinear form", "energy_above_hull_meV_per_atom": 0}, "notes_on_the_results": {"notes": ["By their coarse meshes of k-points, the list's energies can be several meV off.", "Spins are opposed in all of the Ir–Ir pairs at 3.13 Å and in all at 3.54 Å. The spins form alternating (001) layers, 1.5 to 3.1 Å apart.", "This is the lowest state found from 13 collinear starts. The list's distances and energies, per Ir, are from rougher runs with fewer k-points, on the structure relaxed from parallel spins. With the two compared states relaxed and with the full k-points, this state lies 10.8 meV per Ir below the state without moments.", "By the formula's charges, its Ir has four 5d electrons, and in an octahedron spin–orbit coupling usually leaves such an ion with no moment (J = 0). So the real crystal may well have no moments on Ir, and no order of them. In our tests K₂OsBr₆ and Ba₂YIrO₆ kept their moments even with the coupling, though both are really non-magnetic (Warzanowski et al., doi:10.1103/PhysRevB.108.125120, 2023; and Hammerath et al., arXiv:1707.06027, 2017).", "The run with the coupling was started afresh, and also from larger moments. The starts ended within 0.1 meV per atom of each other, and the first is given.", "With spin–orbit coupling, Ir's spin density can point many ways within each atom, and r²SCAN has no unique form for that. The run with it takes the locally collinear form, which follows the spin's direction at each point. The gap and Ir's spin can depend strongly on that choice, and on the code. The projected form, which is the DFT code's default and takes only the spin along one axis, tends to give narrower gaps, and the multicollinear form wider ones. None is known to be the most accurate.", "The integral of the spin density's size, whatever its direction, is 0.70 μB per formula unit with the coupling and 1.39 without it."]}}